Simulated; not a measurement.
{"formula": "Ba3Ti2O7", "space_group": "Fmm2", "property": "point defect", "of": {"defect": "F on O's site", "site": ["O", "8c", 0, 0.1861, 0.5142]}, "method": {"name": "HSE06 supercell at one k-point, with the atoms held where r²SCAN left them after a search in PBEsol, and corrected for its size", "program": "VASP 6.6.1, with our DFT code for the band gap and the permittivities, and pydefect 0.10.1 for the correction", "known_error": "Twenty donors' levels were 0.13 eV from measured ones on average, but the eight deeper than 0.1 eV were 0.3 off and the worst 1.2."}, "notes": ["Charges from +1 to −1 were calculated, in a supercell of 108 atoms whose images lie 12.1 Å apart. There, at one mean-value k-point, away from Γ, VASP relaxed nine defect structures with PBEsol, and then, with r²SCAN, the best at each charge that the defect held. A relaxation stops, often at its first step in the second functional, once it is predicted to gain under 4 meV more in the first or 8 meV in the second, and that gain is counted. One that runs out of steps may have up to 50 meV left. The size correction (after Kumagai and Oba) uses a static permittivity of 27 to 50 by axis. Of three sites it is on the one that is lowest at a charge of +1, by 0.05 and 0.36 eV in PBEsol. Its other charges were started only there, and on another site its levels may differ.", "Only the nearest neighbours are listed, so longer bonds may be left out.", "In such a compound of Ti, HSE06's gap may be too wide as well as too narrow, and the levels' depths err with it.", "The remaining notes are on the crystal's structure and ground state.", "The gap in r²SCAN is typically 20 to 30% too narrow, by our tests."], "caution": "Some of these results are doubtful; see the notes after them.", "values": {"host_band_gap_eV": 3.87, "stable_charges": null, "transition_levels": [{"charges": "+1/0", "above_valence_band_eV": null, "below_conduction_band_eV": null}]}, "structure": {"cell": {"a": 5.697, "b": 21.234, "c": 5.714}, "sites": [["Ba", "4a", 0, 0, 0], ["Ba", "8c", 0, 0.1835, 0.0014], ["Ti", "8c", 0, 0.095, 0.4882], ["O", "4a", 0, 0, 0.5147], ["O", "8c", 0, 0.1861, 0.5142], ["O", "16e", 0.245, 0.0945, 0.2659]], "relaxed_in": "r²SCAN", "starting_structure": "a calculated one from the Materials Project"}, "ground_state": {"method": "r²SCAN", "program": "our DFT code", "energy_above_hull_meV_per_atom": 5, "magnetic_order": "none"}, "notes_on_the_results": {"notes": ["VASP then ran HSE06 on two of the defect's structures and on the perfect cell, with the atoms held. Those are the states that were stable in r²SCAN or might become so, and the hybrid hasn't tested any other charge. The valence-band top is the perfect cell's highest level, moved by r²SCAN's step from its k-point to the true top, and the gap of 3.9 eV is HSE06's by our DFT code.", "The study in r²SCAN has these doubts. An electron traps itself beside it by 0.22 eV, and in the perfect crystal by perhaps 0.24 eV, so the defect hardly binds it, and the energy and levels at a charge of 0 aren't counted. The hybrid ran only on its structures, so a level beside a charge of 0 isn't settled here either.", "As the Fermi level rises through the gap, the defect's charge seems to go from +1 to 0. (+1/0) isn't settled, and came out 3.64 eV above the valence-band top and 0.23 eV below the conduction-band bottom. No negative state was found to be stable in the gap (but no starting structure put a second electron into the first one's distortion).", "Counting from the valence-band top, the study from r²SCAN's energies, in the same gap, has (+1/0) at 3.65 eV. That study's energy at a charge of 0 isn't plain r²SCAN's, whose self-interaction tends to spread a carrier. The trapped electron's energy is taken from its orbital, as calculated in the same structure without that carrier. Not all of that study's levels are settled.", "At a charge of +1, it has 1 Ti at 2.32 Å and 5 Ba at 2.64 to 2.92 Å, where O had 1 Ti at 1.94 Å and 5 Ba at 2.77 to 2.93 Å. At a charge of 0, with one unpaired electron and 60% of the atoms' spin on one Ti, it has 1 Ti at 2.28 Å and 5 Ba at 2.71 to 2.93 Å, where O had 1 Ti at 1.94 Å and 5 Ba at 2.77 to 2.93 Å.", "At a charge of −1 the extra electrons spread widely from each of the search's usual starting structures that settled in PBEsol, whose conduction band lies too low. So three distorted starting structures were relaxed again at a k-point where that band lies 0.37 eV higher. None gave a settled structure with those electrons localised in the gap. A DX centre isn't ruled out."]}, "run_times": {"this_property": ["Our DFT code, r²SCAN single point (12 atoms, 64 k-points): 15 s on 4 vCPUs (Intel Xeon Platinum 8375C).", "Our DFT code, HSE06 single point with band energies (12 atoms, 64 k-points, bands at 2 k-points): 19 min on 16 vCPUs (AMD EPYC).", "Our DFT code, r²SCAN single point with band energies (12 atoms, 135 k-points, bands at 4 k-points): 16 s on 4 vCPUs (AMD EPYC).", "Our DFT code, r²SCAN DFPT Γ-point phonons, permittivity and Born charges with their ground state (12 atoms, 96 k-points, further k-points of its own for the field's response): 36 s on 16 vCPUs (AMD EPYC).", "pydefect, finite-size charge corrections, 12 runs: 2 to 4 s each on 4 vCPUs, summing to 34 s.", "Its runs, timed or not, include those on the perfect crystal, and the semilocal search for the defect's structures."]}}